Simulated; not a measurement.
{"formula": "MgNi3", "space_group": "R-3m", "property": "plasma frequency and Fermi velocity", "method": {"name": "r²SCAN", "program": "The DFT code and BoltzTraP2 26.3.1", "known_error": "In our tests on 28 metals, its plasma frequencies missed the measured ones by 13% in the median and were mostly too high, most of all in the magnets Fe and FeSn, at 1.7 and 2.6 times the measured."}, "notes": ["BoltzTraP2 interpolated the bands from 1030 irreducible k-points. The sums over the Fermi surface are at 300 K, without spin–orbit coupling. The plasma frequency is Drude's, unscreened. All electrons are taken to have one mean free path λ, which isn't calculated. Correlations that make electrons heavier are left out.", "These are the figures of the magnetic order that is given, and can change much with that order.", "The remaining notes are on the crystal's structure and ground state.", "r²SCAN can give a metal moments that are too large, or that the real one lacks, and can choose the wrong order."], "caution": "The crystal's structure or ground state is in some doubt; see the notes after the results.", "values": {"plasma_frequency_eV": 4.18, "rms_fermi_velocity_1e5_m_per_s": 3.37, "resistivity_times_mean_free_path_1e-16_ohm_m2": 10.9, "lowest_plasma_frequency_eV": 3.88, "highest_plasma_frequency_eV": 4.33, "resistivity_times_mean_free_path_along_best_axis_1e-16_ohm_m2": 10.5, "resistivity_times_mean_free_path_along_worst_axis_1e-16_ohm_m2": 12.0, "spin_polarisation_of_current_percent": 29}, "structure": {"cell": {"a": 4.724, "c": 23.411}, "sites": [["Mg", "3a", 0, 0, 0], ["Mg", "6c", 0, 0, 0.142], ["Ni", "3b", 0, 0, 0.5], ["Ni", "6c", 0, 0, 0.3337], ["Ni", "18h", 0.1656, 0.8344, 0.2499]], "relaxed_in": "r²SCAN", "starting_structure": "a calculated one from the Open Quantum Materials Database"}, "ground_state": {"method": "r²SCAN", "program": "dft", "energy_above_hull_meV_per_atom": 43, "magnetic_order": "ferromagnetic"}, "notes_on_the_results": {"notes": ["The plasma frequency is 4.33 eV in the ab plane and 3.88 along c, with a root mean square of 4.18.", "The resistivity times λ is 10.5 × 10⁻¹⁶ Ω m² in the ab plane and 12.0 along c, with a harmonic mean of 10.9.", "The mean plasma frequency is 3.36 eV for the majority spin and 2.49 eV for the minority spin, which add in squares. In these sums the two spins have 0.19 and 0.55 states per eV and atom, with root-mean-square velocities of 5.30 and 2.33 × 10⁵ m/s. With one relaxation time, the current's spin polarisation is 29%, in favour of the majority spin.", "The remaining notes are on the crystal's structure and ground state.", "Learned potentials relaxed some other structures of this formula and put them higher, and DFT didn't calculate them, so one may still be lower."]}, "run_times": {"this_property": ["r²SCAN single point with band energies, 9 runs (12 atoms, 784 k-points, spin-polarised): from 24 s (bands at 58 k-points) to 80 s (bands at 320 k-points) on 16 vCPUs, summing to 5.6 min.", "BoltzTraP2, band interpolation and Boltzmann transport, 4 runs (12 atoms, 22 bands): from 10 s (396 irreducible k-points) to 14 s (1,030 irreducible k-points) on 4 vCPUs (AMD EPYC), summing to 48 s.", "Together these used 93 vCPU-minutes."]}}